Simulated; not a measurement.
{"formula": "In3AlAs4", "space_group": "P-43m", "property": "Seebeck coefficient against doping and temperature", "of": {"carriers": "electrons"}, "method": {"name": "Boltzmann equation at a constant relaxation time, on HSE06's bands with spin–orbit coupling, as our own script fitted them to its levels and r²SCAN's", "program": "The DFT code and BoltzTraP2 26.3.1", "known_error": "In our tests on 16 doped crystals with gaps under 1 eV in r²SCAN, it missed 66 measured coefficients by 20 μV/K in the median, and nine in ten by under 70."}, "notes": ["BoltzTraP2 interpolated the bands from 118 k-points that symmetry leaves distinct, and misses further points near the edges by about 1 meV.", "Each mass is that of one parabolic band with as many electrons and the same conductivity or Seebeck coefficient.", "While one sign of carrier conducts, the coefficient depends on how the relaxation time changes with energy, and not on its length. The second set of values has scattering in proportion to the density of states, which in doped crystals missed measurements by more, nearly always falling short, and sometimes had the wrong sign.", "The highest power factor is sought among the dopings of 10¹⁷ to 10²¹ per cm³ that give the coefficient the carriers' own sign, and leave the Fermi level within 0.5 eV of the gap.", "Doping only moves the Fermi level in the static crystal's bands, which is crude at 10²¹ per cm³. Phonon drag and polarons are left out, and whether the crystal can be so doped or so heated isn't calculated."], "caution": "Some of these results are doubtful; see the notes after them.", "structure": {"cell": {"a": 5.972}, "sites": [["In", "3c", 0, 0.5, 0.5], ["Al", "1a", 0, 0, 0], ["As", "4e", 0.2391, 0.2391, 0.2391]], "relaxed_in": "r²SCAN+rVV10", "starting_structure": "an ordered model of a disordered alloy, made by putting other elements into a structure from the Materials Project or the Crystallography Open Database and relaxing it with the learned potential PET-OMat"}, "values": {"net_doping_per_cm3": [1e+18, 1e+19, 1e+20, 1e+21], "seebeck_coefficient_microvolt_per_K": {"300 K": [-154, -47, null, null], "600 K": [-239, -91, null, null], "900 K": [-297, -132, null, null]}, "seebeck_coefficient_with_scattering_by_density_of_states_microvolt_per_K": {"300 K": [-106, -16, null, null], "600 K": [-179, -40, null, null], "900 K": [-228, -67, null, null]}, "conductivity_over_relaxation_time_1e18_per_ohm_m_s": {"300 K": [0.4, 3.1, null, null], "600 K": [0.36, 2.9, null, null], "900 K": [0.32, 2.7, null, null]}, "undoped_seebeck_coefficient_microvolt_per_K": {"600 K": -588, "900 K": -374}, "undoped_seebeck_coefficient_with_scattering_by_density_of_states_microvolt_per_K": {"600 K": -752, "900 K": -488}, "undoped_conductivity_over_relaxation_time_1e18_per_ohm_m_s": {"600 K": 0.00045, "900 K": 0.017}, "undoped_carriers_of_each_sign_per_cm3": {"600 K": 1100000000000000.0, "900 K": 4.5e+16}, "fermi_level_above_the_conduction_band_bottom_eV": {"300 K": [0.04, 0.22, null, null], "600 K": [0.0, 0.21, null, null], "900 K": [-0.06, 0.18, null, null]}, "conductivity_mass_in_electron_masses": {"300 K": [0.071, 0.092, null, null], "600 K": [0.079, 0.096, null, null], "900 K": [0.088, 0.1, null, null]}, "seebeck_mass_in_electron_masses": {"300 K": [0.063, 0.073, null, null], "600 K": [0.067, 0.075, null, null], "900 K": [0.071, 0.079, null, null]}, "highest_power_factor_over_relaxation_time_1e10_W_per_m_K2_s": {"300 K": 0.95, "600 K": 2.6, "900 K": 4.7}, "doping_at_that_power_factor_per_cm3": {"300 K": 1e+18, "600 K": 4e+18, "900 K": 1e+19}, "seebeck_coefficient_at_that_power_factor_microvolt_per_K": {"300 K": -132, "600 K": -136, "900 K": -132}, "gap_of_these_bands_eV": 0.93}, "ground_state": {"method": "r²SCAN+rVV10", "program": "dft", "energy_above_hull_meV_per_atom": 8, "magnetic_order": "none"}, "notes_on_the_results": {"notes": ["The bands are r²SCAN's, corrected by a fit to HSE06's own levels at 34 k-points. Near the edges the fit misses a point that is left out of it by about 1 meV, on average.", "The bands have a gap of 0.93 eV, against a gap of 0.67 eV in r²SCAN with spin–orbit coupling. HSE06 was made self-consistent on a thin k-mesh, which can widen a narrow gap by about 0.05 eV.", "Within 0.3 eV of their bottom, the conduction bands have minima at Γ (one valley).", "The undoped values hang on the gap, and the coefficient above all on the assumption that electrons and holes have the same relaxation time. At 600 and 900 K they hold only for a perfect crystal, since a real one's defects can outnumber so few carriers. At 600 K the coefficient can be tens of μV/K off, since the sums count no state over 18 kT from the Fermi level. At 300 K the gap is too wide for the sums to give them.", "A null Seebeck coefficient at one doping is where the Fermi level would lie over 0.5 eV beyond the gap, which wasn't calculated.", "The remaining notes are on the crystal's structure and ground state.", "At its size, the gap in r²SCAN+rVV10 is typically 20 to 40% too narrow, by our tests, and can be under half the real one."]}, "run_times": {"this_property": ["r²SCAN single point, 2 runs (8 atoms): 5 s (54 k-points) and 7 s (256 k-points) on 4 vCPUs (AMD EPYC).", "r²SCAN single point with band energies, 2 runs (8 atoms, 108 k-points): 5 s (bands at 3 k-points) and 12 s (bands at 51 k-points) on 4 vCPUs (AMD EPYC).", "r²SCAN+SOC single point with band energies, 3 runs (8 atoms, 5×5×5 k-mesh): from 11 s (bands at 19 k-points) to 22 s (bands at 67 k-points) on 16 vCPUs (AMD EPYC), summing to 52 s.", "r²SCAN+SOC single point with band energies, 2 runs (8 atoms, 5×5×5 k-mesh): 16 s (bands at 4 k-points) and 20 s (bands at 8 k-points) on 4 vCPUs (AMD EPYC).", "Gaussian-process model of a hybrid's correction to the bands, 3 runs: 2 s each on 4 vCPUs (AMD EPYC), summing to 6 s.", "HSE06+SOC single point with band energies, 2 runs (8 atoms, 3×3×3 k-mesh, light settings): 96 s (bands at 12 k-points) and 3.8 min (bands at 18 k-points) on 16 vCPUs (AMD EPYC).", "BoltzTraP2, band interpolation and Boltzmann transport (8 atoms, 18 bands, 118 irreducible k-points): 12 s on 4 vCPUs (AMD EPYC).", "BoltzTraP2, band interpolation and search for valleys (8 atoms, 18 bands, 118 irreducible k-points): 8 s on 4 vCPUs (AMD EPYC).", "Together these used 1.8 vCPU-hours."]}}